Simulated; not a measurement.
{"formula": "NbW2Se4S2", "space_group": "R3m", "property": "a calculation that gave no result", "of": {"calculation": "a calculation of field gradients", "settings": {"element": "Nb", "spin_orbit": false}}, "method": {"name": "a calculation of field gradients, for the crystal as relaxed in r²SCAN+rVV10", "program": "dft"}, "caution": "The crystal's structure or ground state is in some doubt; see the notes after the results.", "structure": {"cell": {"a": 3.316, "c": 57.546}, "sites": [["Nb", "3a", 0, 0, 0], ["W", "3a", 0, 0, 0.2232], ["W", "3a", 0, 0, 0.7766], ["Se", "3a", 0, 0, 0.0811], ["Se", "3a", 0, 0, 0.1387], ["Se", "3a", 0, 0, 0.8611], ["Se", "3a", 0, 0, 0.9187], ["S", "3a", 0, 0, 0.3061], ["S", "3a", 0, 0, 0.3606]], "relaxed_in": "r²SCAN+rVV10", "starting_structure": "a calculated one from the Alexandria database"}, "ground_state": {"method": "r²SCAN+rVV10", "program": "dft", "energy_above_hull_meV_per_atom": 28, "magnetic_order": "antiferromagnetic", "kind_of_order_is_decided_in_this_method": false}, "notes_on_the_results": {"notes": ["The electrons settled in another state when they were calculated again.", "The remaining notes are on the crystal's structure and ground state.", "The crystal's relaxation began in space group P3m1 with 9 atoms in the primitive cell, and didn't keep that symmetry.", "The magnetic order is undecided, since the lowest states are too close to rank with confidence. DFT often gives a metal weak moments that the real one lacks, so this one's may not be real."]}, "run_times": {"this_calculation": ["r²SCAN+rVV10 single point with electric field gradients, 3 runs (18 atoms, spin-polarised): from 4.0 min (288 k-points) to 8.7 min (540 k-points) on 16 vCPUs (AMD EPYC), summing to 17 min."]}}